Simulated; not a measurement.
{"material": "amorphous Si₆₅Mg₃₅ oxynitride with 56% N", "nominal_atomic_percent": {"Mg": 15.29, "N": 31.54, "O": 24.78, "Si": 28.4}, "how_its_cells_were_made": "The learned potential PET-MAD-S 1.6 cooled 6 melts of about 99 atoms (starting temperature 3800 to 4000 K) at 83 to 87 K/ps, with its pressure corrected to DFT's, to 45% of their starting temperature, and then to 300 K in a few ps. VASP, in r²SCAN+rVV10 without spin, then relaxed each glass's atoms and volume at 0 K. Springs kept the hot anions from pairing. So fast a quench leaves more disorder than a real glass has, and the composition may really crystallise or unmix.", "cell": "Number 1 of 6. One cell's values scatter about the glass's.", "atoms_in_the_cell": {"Mg": 15, "N": 32, "O": 25, "Si": 29}, "structure": {"method": "A learned potential's quench, last relaxed in r²SCAN+rVV10 by our DFT code.", "cubic_cell_side_angstrom": 10.479, "positions_angstrom": {"Mg": [[8.98, 9.34, 8.37], [5.99, 8.35, 3.36], [1.83, 3.38, 6.97], [7.02, 2.4, 7.75], [8.61, 5.11, 6.01], [3.58, 8.42, 9.61], [7.61, 7.87, 5.88], [8.93, 9.94, 3.66], [2.26, 5.26, 2.09], [10.44, 3.85, 3.59], [0.46, 7.5, 0.39], [1.21, 9.22, 8.57], [7.71, 8.1, 1.07], [4.1, 3.63, 9.6], [10.22, 10.46, 0.53]], "N": [[4.5, 9.28, 0.89], [8.25, 5.42, 10.13], [10.31, 5.66, 4.59], [3.46, 6.77, 1.59], [7.43, 8.18, 9.54], [4.35, 7.68, 4.36], [2.94, 10.31, 8.48], [5.22, 5.27, 3.25], [7.4, 1.39, 6.1], [3.63, 1.5, 0.23], [7.68, 6.34, 4.33], [7.38, 3.0, 9.93], [4.92, 8.61, 8.1], [0.6, 0.09, 4.73], [1.14, 5.72, 9.75], [0.06, 4.56, 1.55], [6.94, 3.73, 4.82], [9.38, 8.33, 4.75], [9.52, 2.57, 4.77], [8.8, 1.0, 8.73], [8.45, 0.9, 0.97], [5.4, 3.57, 7.51], [2.59, 9.31, 3.13], [5.25, 4.7, 0.53], [1.59, 2.84, 4.97], [9.32, 6.99, 2.04], [2.68, 5.27, 4.35], [10.22, 3.34, 9.39], [1.57, 7.77, 5.23], [5.01, 5.46, 5.94], [6.21, 0.31, 9.68], [7.69, 4.52, 2.07]], "O": [[3.58, 5.34, 8.44], [2.1, 3.47, 0.46], [3.12, 3.27, 2.65], [0.95, 1.03, 9.6], [2.74, 2.66, 8.48], [6.21, 7.11, 1.71], [8.37, 3.96, 7.6], [10.41, 9.8, 2.33], [10.46, 9.29, 7.06], [5.77, 1.12, 1.72], [1.99, 8.68, 0.53], [7.7, 1.22, 3.52], [7.36, 9.48, 2.42], [6.6, 9.38, 4.98], [7.28, 9.51, 7.37], [3.21, 9.64, 5.9], [4.29, 2.97, 4.99], [0.41, 1.86, 7.09], [8.33, 6.71, 7.4], [6.1, 6.0, 8.55], [5.13, 0.45, 6.79], [1.49, 5.42, 6.88], [10.17, 8.92, 9.81], [2.26, 7.63, 8.3], [1.6, 1.26, 2.18]], "Si": [[4.32, 6.05, 4.49], [9.26, 6.88, 3.84], [2.62, 1.24, 9.24], [7.71, 1.24, 10.02], [4.04, 9.82, 7.29], [2.05, 6.07, 8.38], [6.56, 10.47, 6.16], [2.66, 2.25, 1.45], [5.04, 5.24, 7.62], [5.0, 6.02, 1.65], [7.26, 0.61, 2.09], [2.94, 3.5, 4.29], [5.47, 3.75, 5.81], [0.71, 4.26, 10.46], [7.88, 2.25, 4.8], [6.31, 9.23, 8.78], [4.97, 0.33, 0.49], [1.35, 6.07, 5.25], [6.88, 5.01, 3.58], [10.26, 1.79, 8.63], [7.56, 6.65, 8.85], [8.64, 3.97, 9.17], [1.24, 10.35, 3.08], [6.84, 4.26, 0.55], [3.18, 8.5, 1.65], [3.01, 8.59, 4.67], [0.28, 8.94, 5.53], [0.36, 1.73, 5.36], [9.04, 5.43, 1.43]]}}, "density": {"method": "The volume that VASP's r²SCAN+rVV10 gave after the learned potential's quench.", "known_error": "It was 4% from the measured density (root mean square) in 45 oxide glasses and dense films.", "g_per_cm3": 2.93}, "thermal_conductivity": {"method": "Calculated by the harmonic theory of Allen and Feldman, in r²SCAN+rVV10 without spin, by our plane-wave PAW DFT code. That relaxed the cell's atoms again at its volume, to 0.003 eV/Å, and found its force constants by perturbation theory, at 500 eV and Γ. They were interpolated to 4×4×4 wavevectors, with the long-ranged forces of the Born charges. A mode's diffusivity sums its couplings to the others by the heat flux, and we gave that sum's delta function a Gaussian's standard deviation of 1.5 meV, which is four spacings of the lower half of the modes. The modes have Bose–Einstein statistics, and the structure is frozen at every temperature. Anharmonicity, the long free paths of sound waves, any electrons' heat and a film's interfaces are left out.", "known_error": "It usually reads low, and it failed its check on films. For about 55 bulk oxide glasses at room temperature, it gave a median 0.8 of the measured value, and 0.65 to 1.1 for eight in ten. About a quarter of those were measured as diffusivities, which we multiplied by our own heat capacities. For 19 oxide and nitride films the median was 0.8 too, but that range was 0.5 to 1.6, and it predicted the changes between one laboratory's films no better than assuming none. In–Zn and In–Ga–Zn oxides read 0.45 to 0.75, and no oxide of Hf or Zr could be checked. Other temperatures are nearly unchecked, and the cold values can be much lower still, as Si₃N₄'s was at 100 K.", "cautions": ["Some of these results are doubtful; see the notes after them."], "at_300_k_w_per_m_k": 1.3, "along_x_y_and_z_at_300_k_w_per_m_k": [1.34, 1.19, 1.36], "by_temperature_w_per_m_k": {"100 K": 0.523, "150 K": 0.816, "200 K": 1.03, "250 K": 1.18, "300 K": 1.3, "400 K": 1.44, "500 K": 1.53, "600 K": 1.59}, "notes_on_the_results": {"cautions": ["In this cell, halving or doubling the Gaussian changes the value at 100 K by 11%."]}}, "dielectric_response": {"method": "Perturbation theory in r²SCAN+rVV10 by our DFT code, on a shifted 2×2×2 mesh, with the ions' part from the harmonic modes at Γ. One soft mode can dominate that part in a cell.", "known_error": "These weren't themselves checked against measurements. In 356 oxide cells both constants were a median 2% above those of a method in VASP, whose static constant erred by about 25% against measured oxides. That one was 1.6 to 1.8 times too high for five of nine films with much La or Zr, and only 0.4 to 0.6 of the four highest measured constants, those of Nb₂O₅, SrTa₂O₆, LaLuO₃ and a bismuth borate.", "electronic_dielectric_constant": 3.39, "static_dielectric_constant": 9.82, "mean_born_charges_e": {"Mg": 2.09, "N": -2.31, "O": -1.96, "Si": 3.15}}, "run_times": ["r²SCAN+rVV10 relaxation, perturbation theory with a field and Allen–Feldman sums in our DFT code (101 atoms): 391 s on 16 vCPUs (AMD EPYC)."]}